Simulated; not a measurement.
{"formula": "Zr2Pt2Al", "space_group": "P4/mbm", "property": "Bader charges", "method": {"name": "r²SCAN, with Bader's analysis of the density", "program": "our DFT code", "known_error": "In our tests on over 100 crystals, our DFT code's and VASP's mean charges of an element differed by 0.01 e in the median, and by about 0.3 e at most, in perchlorates, where our DFT code's match a calculation with all the electrons."}, "notes": ["A Bader charge is not an oxidation state: in a salt it's usually smaller, and in an alloy it also counts how the atoms share the space.", "Our own script averages the atoms' charges, and gives any maximum of the density on a bond between two like atoms of a non-metal or metalloid to those atoms.", "Electrons between the atoms, as in an electride, count as an atom's unless the density has a maximum there.", "The values leave out spin–orbit coupling."], "values": {"mean_charges_e": {"Zr": 1.77, "Pt": -2.09, "Al": 0.64}, "mean_basin_volumes_Å3": {"Zr": 13.4, "Pt": 25.7, "Al": 15.7}}, "structure": {"cell": {"a": 7.363, "c": 3.461}, "sites": [["Zr", "4g", 0.171, 0.671, 0], ["Pt", "4h", 0.3671, 0.8671, 0.5], ["Al", "2b", 0, 0, 0.5]], "relaxed_in": "r²SCAN", "starting_structure": "a calculated one from the Alexandria database"}, "ground_state": {"method": "r²SCAN", "program": "our DFT code", "energy_above_hull_meV_per_atom": 125, "magnetic_order": "none"}, "run_times": {"this_property": ["Our DFT code, r²SCAN single point with Bader charges (10 atoms, 448 k-points): 29 s on 4 vCPUs (Intel Xeon)."]}}